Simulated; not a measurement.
{"formula": "TlCdCrF6", "space_group": "Imma", "property": "orbital make-up of the electronic states", "method": {"name": "r²SCAN+U (U = 1 eV on Cr), with Löwdin's projections of the states", "program": "our DFT code", "known_error": "In our tests on eleven compounds of Cr to Ni, VASP's U, which acts on other orbitals than our DFT code's, gave the d states 1 to 9 points more of the valence edge, in one made the lowest empty state another band's, and moved the d states' centre up by up to 0.4 eV and the anion's p down by up to 0.6 in the five where those were compared, while another choice of orbitals often changes a share by 10 to 60% of itself."}, "notes": ["Our DFT code projects the states on free atoms' orbitals, made orthogonal by Löwdin's method, and our own script averages over energy, so counts and shares are approximate.", "A shell's centre is the mean energy of the middle 80% of its filled states, over all its element's atoms, and its marks are the means around their 10% and 90% points. Its count includes its share of the bonds, so a formally empty shell has one too.", "What a shell has below the lowest energy that is counted, as in the 2s bands of N, O and F, is left out, so its count can be short.", "In our tests against measurement (in arXiv:1505.05245 and arXiv:2007.11150), r²SCAN put the d states of Zn and Cd 1.6 to 3.2 eV too high.", "Energies are from the valence-band top, and states are counted down to −12 eV, or −17 for Tl 6s and Cd 4d. A shell may have gaps between its marks, so its centre is a mean and needn't be a level. Weight in a distant band can pull a mark far out, and the centre too.", "The U lowers the filled states of the shell that it acts on and raises the empty ones, so these figures depend on its size.", "The shares of the highest filled and the lowest empty state are means over any states that are degenerate with them. Those within 0.3 eV can differ, since a flatter band nearby can outweigh that state.", "The rest of the states lies in shells that aren't named, such as most elements' outer s, or in no orbital, as between the atoms. Most metals' empty p shells aren't projected on, so their neighbours' counts and shares take in part of that weight.", "These states are calculated without spin–orbit coupling, which would split Tl 6p.", "The remaining notes are on the crystal's structure and ground state.", "In our tests on five chlorides and bromides, the gap in r²SCAN with a U was up to 1.5 eV too narrow. We have tested no fluoride, whose gap may be several eV too narrow.", "r²SCAN+U can choose the wrong magnetic order, or give one to a crystal that really has none."], "structure": {"cell": {"a": 7.352, "b": 7.453, "c": 10.123}, "sites": [["Tl", "4e", 0, 0.25, 0.5993], ["Cd", "4a", 0, 0, 0], ["Cr", "4c", 0.25, 0.25, 0.25], ["F", "4e", 0, 0.25, 0.2033], ["F", "4e", 0, 0.25, 0.8942], ["F", "16j", 0.2299, 0.0704, 0.3821]], "relaxed_in": "r²SCAN+U (U = 1 eV on Cr)", "starting_structure": "a calculated one from the Alexandria database"}, "values": {"filled_shells": {"Tl 6s": {"electrons_per_atom": 1.9, "centre_eV": -2.41, "lower_mark_eV": -4.8, "upper_mark_eV": -1.3}, "Tl 6p": {"electrons_per_atom": 0.3, "centre_eV": -3.56, "lower_mark_eV": -5.3, "upper_mark_eV": -1.6}, "Cd 4d": {"electrons_per_atom": 10.0, "centre_eV": -6.59, "lower_mark_eV": -7.1, "upper_mark_eV": -4.4}, "Cr 3d": {"electrons_per_atom": 3.9, "centre_eV": -2.21, "lower_mark_eV": -5.8, "upper_mark_eV": -0.1}, "F 2p": {"electrons_per_atom": 5.7, "centre_eV": -3.67, "lower_mark_eV": -5.9, "upper_mark_eV": -2.2}}, "shares_within_0.3_eV_of_the_valence_band_top_percent": {"Cr 3d": 64, "F 2p": 30, "Tl 6s": 2, "Tl 6p": 1, "the rest": 3}, "shares_within_0.3_eV_of_the_conduction_band_bottom_percent": {"Cr 3d": 68, "F 2p": 11, "Tl 6p": 5, "the rest": 15}, "shares_of_the_highest_filled_state_percent": {"Cr 3d": 59, "F 2p": 33, "Tl 6s": 4, "the rest": 3}, "shares_of_the_lowest_empty_state_percent": {"Cr 3d": 79, "F 2p": 9, "Tl 6s": 1, "the rest": 11}}, "ground_state": {"method": "r²SCAN+U", "program": "our DFT code", "energy_above_hull_meV_per_atom": 29, "magnetic_order": "antiferromagnetic"}, "run_times": {"this_property": ["Our DFT code, r²SCAN+U single point with density of states (18 atoms, 5×5×5 k-mesh, 11×11×11 k-mesh for the density of states, spin-polarised): 3.5 min on 16 vCPUs (Intel Xeon)."]}}